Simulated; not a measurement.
{"subject": "A step of wet etching: the Mo–O bond of MoO₂(OH)–OMoO₂OH, attacked in water by Cl⁻, with 3 further water molecules", "context": "The cluster is a free molecule that stands for one site of MoO₃, as on the metal in an oxidising bath, with no lattice to hold it. A metal starts with at most four neighbours here, fewer than it has in many solids, and so may react far more easily than its film. Its levels include its uptake of water, which is taken to be fast, so they aren't like for like with a nonmetal's. It can take up only the case's own few waters, which it shares with any second metal, so it may still have too few. The etchant is met in chloride baths. Clusters and etchants are crossed systematically, so this needn't be a workable etch, and one step's rate isn't a film's etch rate.", "cluster_smiles": "[O]=[Mo](=[O])([OH])[O:2][Mo:1](=[O])(=[O])[OH]", "etchant_smiles": "[Cl-:3]", "numbered_atoms": "1 is the centre, 2 leaves it, and 3 or an atom like it attacks. Protons on N, O, S and halogens are free to move, so the names are of the starting forms.", "total_charge": -1, "method": {"search": "A learned potential (OrbMol-v2), with a correction for the solvent that we fitted to DFT, searched at random for the complexes, intermediates and saddles, with protons passing directly or by way of the other molecules. It kept only paths on which the named etchant breaks the named bond, though a water may bind the centre too, and which leave the cluster's other bonds whole. So an attack by another of the molecules, on another bond or on a capping group may be faster. It also left out structures with a further bridge to a metal, which can be much lower. Most of that search ran on a quicker network that we taught to copy the potential, which then refined the lowest. A second search tried more of the waters on each metal, and other ways of sharing them and their protons, at the minima and saddles of the likelier paths, and a third did so again at those that then seemed to decide the barrier. DFT converged those that seemed clearly lower, and ωB97M-V chose among them. B3LYP-D4 binds each of a metal's ligands about 10 kJ/mol more weakly than ωB97M-V. That, and its liking for H₃O⁺, were then allowed for in choosing those forms, the paths and the side wells. All structures are closed shells, so no path by way of radicals, or of the solid's own electrons and holes, was searched.", "structures_and_vibrations": "B3LYP-D4 in PySCF, in a C-PCM continuum of water with SMD's radii (but at least 2 Å for metals), then converged the lowest candidates, followed each saddle downhill to both its ends by relaxations in short steps, and gave the vibrations, by differences of its forces. Its basis is def2-SVP on H to F, and def2-TZVP on heavier atoms without the main groups' f functions, with diffuse functions on N, chalcogens and halogens. Every structure, vibration and energy here is from DFT or beyond. ", "energies": "Final energies are single points by PySCF, in the def2-TZVPD basis with density fitting, in SMD's continuum of water at 25 °C, with SMD18's radii for Br and I and at least 2 Å for each metal. Elements past Kr have def2's scalar-relativistic core potentials, and there is no other relativity, no spin–orbit coupling and no counterpoise correction. The second continuum is C-PCM, with 1.2 times the van der Waals radii (1.32 Å for H, and at least 2.4 Å for metals) and no surface tensions. The values in a vacuum are on the same structures. There most ions with two or more negative charges don't bind their last electrons, which only the basis holds in. CCSD(T) is a composite estimate of its basis limit in a vacuum, with ωB97M-V's solvation energy added: Hartree–Fock in quadruple zeta, MP2's correlation extrapolated from triple and quadruple zeta (both by PySCF), and Psi4's DLPNO-CCSD(T) less its local MP2 in triple zeta, with its normal cut-offs, but for a tight one on pairs and looser ones on triples. The bases are jun-cc-pV(n+d)Z for H, B to F and Al to Cl, cc-pwCVnZ for the d block, and aug-cc-pwCVnZ less its highest diffuse shell for the heavier p block, with core potentials from Cu on. The d block's outer cores and the heavier p block's d shells are correlated, and other cores are frozen. On 14 small reactions of ours, the local approximation was 0.014 eV (0.6% of their mean size) from canonical CCSD(T) on average, and at most 0.04 eV (3%), and bound every complex a little too weakly.", "charges_and_bond_orders": "Charges, Wiberg's bond orders (both in intrinsic atomic orbitals) and frontier levels are ωB97M-V's in SMD. Atoms are numbered by their lines in that point's own structure, and angles are in degrees.", "free_energies": "A free energy adds to each method's energy the zero-point and thermal terms of a rigid rotor and harmonic oscillator, with Grimme's free-rotor entropy for soft modes, at 1 mol/L. Each state is the lowest arrangement that was found for it, with no symmetry number or entropy of conformers, so values are for one bond. Changes of conformer and of hydrogen bonds, the moves of protons away from an intermediate's centre or within the reactants' and products' complexes, and a metal's uptake of water are all taken to be fast.", "barriers_and_rates": "The barrier is the largest rise in free energy along the path, from the separate reactants, their complex, or any intermediate that is reached before that rise's top. B3LYP-D4, with estimated thermal terms, judges which minima off the path are so reached. But where such a minimum seemed deep enough to raise the barrier, and its way in lay within about 30 kJ/mol of that top, ωB97M-V at 25 °C settles it for all methods. Every method's barrier is along the path that is lowest by ωB97M-V, which needn't be its own lowest. Rates are Eyring's, with no tunnelling or recrossing. The continuum is that of pure water at 25 °C at every temperature, which is a rough stand-in for a hot or concentrated bath, and its own entropy is counted in the energy. Bringing molecules together costs a gas's entropy here, so a barrier from the separate reactants probably grows too fast with temperature, by roughly 15 kJ/mol in 100 K, and these rates give no reliable activation energy."}, "known_errors": "These calculations missed their check against measurements, in every method. On 31 measured rates of molecules in water, ωB97M-V's barriers are 13 kJ/mol (17%) off on average, which is over a hundredfold in rate. It orders 49 of 53 clearly different pairs of molecules' rates rightly, but its differences are about as far off as the measured ones are large. Against 19 etch rates of Si, Ge and their compounds, each taken as one site's barrier, it's 27 kJ/mol (30%) off, and orders only 16 of 21 clear pairs rightly, so it doesn't predict selectivities. Its 22 activation energies are 30 kJ/mol (51%) too low on average. No molecule tested an oxidation, fluoride's attack on Si, or any bond of Si or Ge but Si–O, and nothing tested HfO₂, ZrO₂, a low-k film or any III–V compound but AlN. For metals, ωB97M-V's barriers are 15 kJ/mol (29%) too low on average for eight exchanges on dissolved Al and Ga. Against nine etch rates of metals' oxides they are 44 (54%) too low, and order only 8 of 14 clear pairs rightly. In our own tests, three new searches in place of the one, with an earlier and less thorough way of following them up, moved 102 barriers by 4 kJ/mol (6%) on average, 13 of them by over 10, and by at most 26. Converging and vibrating the structures again in a triple-zeta basis on every atom moved 21 smaller cases' barriers by 1.2 kJ/mol (1.4%) on average, and by at most 4. The forces leave out the grid's response. Adding it, on a finer grid, moved 34 structures' free energies by 0.3 kJ/mol on average (0.4% of a typical barrier), and by at most 3.", "separate_reactants": {"about": "The zero of every level is the cluster alone at 1 mol/L, and the etchant together with its waters at 1 mol/L, each in the continuum. Its metal has taken up no more water there, so the other levels include any that it then binds. The etchant's waters are arranged as in a further search, for forms with fewer hydrogen bonds, whose softer vibrations lower the free energy. ", "cluster": {"centre": "Mo6", "centre's_charge": 1.97, "centre's_neighbours": [{"atoms": "Mo6–O5", "group": "O(Mo), which leaves", "length_ang": 1.88, "bond_order": 0.76, "charge": -0.8, "hydrogen_bonds_accepted": 0}, {"atoms": "Mo6–O7", "group": "O", "length_ang": 1.697, "bond_order": 1.72, "charge": -0.62, "hydrogen_bonds_accepted": 0, "angle_from_the_leaving_atom": 110}, {"atoms": "Mo6–O8", "group": "O", "length_ang": 1.695, "bond_order": 1.73, "charge": -0.61, "hydrogen_bonds_accepted": 0, "angle_from_the_leaving_atom": 108}, {"atoms": "Mo6–O9", "group": "OH", "length_ang": 1.867, "bond_order": 0.87, "charge": -0.77, "hydrogen_bonds_accepted": 0, "angle_from_the_leaving_atom": 111}], "highest_filled_eV": -11.493, "lowest_empty_eV": -0.696, "imaginary_modes_counted_as_real_per_cm": ["28i"]}, "etchant_with_its_waters": {"molecules": "Cl⁻ + 3 H₂O", "highest_filled_eV": -9.739, "imaginary_modes_counted_as_real_per_cm": ["16i"]}}, "mechanism": "binding first: the metal takes a new group, beside its waters or in place of one, and the bond breaks afterwards", "lowest_path_found": [{"point": "the reactants' complex", "molecules": "Mo₂H₆O₉ + Cl⁻ + H₂O", "free_energy_at_25_C_kJ_per_mol": {"ωB97M-V": -7.3, "PBE0-D3(BJ)": -3.2, "r²SCAN-D4": -21.6, "LC-ωPBE-D3(BJ)": -4.7, "ωB97M-V in C-PCM": -43.2}, "energy_without_thermal_terms_by_ωB97M-V_kJ_per_mol": -97.6, "centre": "Mo6", "centre's_charge": 1.92, "centre's_neighbours": [{"atoms": "Mo6–O5", "group": "O(Mo), which leaves", "length_ang": 1.842, "bond_order": 0.92, "charge": -0.81, "hydrogen_bonds_accepted": 0}, {"atoms": "Mo6–O7", "group": "O", "length_ang": 1.704, "bond_order": 1.7, "charge": -0.64, "hydrogen_bonds_accepted": 0, "angle_from_the_leaving_atom": 105}, {"atoms": "Mo6–O8", "group": "O", "length_ang": 1.721, "bond_order": 1.56, "charge": -0.69, "hydrogen_bonds_accepted": 1, "angle_from_the_leaving_atom": 112}, {"atoms": "Mo6–O9", "group": "OH", "length_ang": 1.87, "bond_order": 0.85, "charge": -0.8, "hydrogen_bonds_accepted": 0, "angle_from_the_leaving_atom": 115}]}, {"point": "saddle 1", "what": "Between the two ends of its descents, Mo6–Cl10 forms.", "unstable_mode_per_cm": "60i", "that_mode_mostly_changes": ["Mo6–Cl10"], "free_energy_at_25_C_kJ_per_mol": {"ωB97M-V": 9.5, "PBE0-D3(BJ)": 21.6, "r²SCAN-D4": -1.8, "LC-ωPBE-D3(BJ)": 15.1, "ωB97M-V in C-PCM": -35.1}, "energy_without_thermal_terms_by_ωB97M-V_kJ_per_mol": -79.4, "centre": "Mo6", "centre's_charge": 1.87, "centre's_neighbours": [{"atoms": "Mo6–O5", "group": "O(Mo), which leaves", "length_ang": 1.874, "bond_order": 0.8, "charge": -0.82, "hydrogen_bonds_accepted": 0}, {"atoms": "Mo6–O7", "group": "OH", "length_ang": 1.918, "bond_order": 0.76, "charge": -0.83, "hydrogen_bonds_accepted": 0, "angle_from_the_leaving_atom": 138}, {"atoms": "Mo6–O8", "group": "O", "length_ang": 1.713, "bond_order": 1.65, "charge": -0.65, "hydrogen_bonds_accepted": 1, "angle_from_the_leaving_atom": 99}, {"atoms": "Mo6–O9", "group": "O", "length_ang": 1.702, "bond_order": 1.71, "charge": -0.62, "hydrogen_bonds_accepted": 0, "angle_from_the_leaving_atom": 106}, {"atoms": "Mo6–Cl10", "group": "Cl", "length_ang": 3.255, "bond_order": 0.1, "charge": -0.74, "hydrogen_bonds_accepted": 3, "angle_from_the_leaving_atom": 79}, {"atoms": "Mo6–O12", "group": "OH₂", "length_ang": 2.41, "bond_order": 0.16, "charge": -0.74, "hydrogen_bonds_accepted": 0, "angle_from_the_leaving_atom": 74}]}, {"point": "intermediate 1", "what": "an intermediate with the bond whole, and a new group other than water on the metal", "molecules": "Mo₂H₄O₈Cl⁻ + 2 H₂O", "free_energy_at_25_C_kJ_per_mol": {"ωB97M-V": -7.4, "PBE0-D3(BJ)": -9.5, "r²SCAN-D4": -20.4, "LC-ωPBE-D3(BJ)": -4.9, "ωB97M-V in C-PCM": -41.0}, "energy_without_thermal_terms_by_ωB97M-V_kJ_per_mol": -100.5, "centre": "Mo6", "centre's_charge": 1.78, "centre's_neighbours": [{"atoms": "Mo6–O5", "group": "O(Mo), which leaves", "length_ang": 1.896, "bond_order": 0.74, "charge": -0.81, "hydrogen_bonds_accepted": 0}, {"atoms": "Mo6–O7", "group": "O", "length_ang": 1.703, "bond_order": 1.76, "charge": -0.57, "hydrogen_bonds_accepted": 0, "angle_from_the_leaving_atom": 100}, {"atoms": "Mo6–O8", "group": "O", "length_ang": 1.699, "bond_order": 1.77, "charge": -0.57, "hydrogen_bonds_accepted": 0, "angle_from_the_leaving_atom": 102}, {"atoms": "Mo6–O9", "group": "OH₂", "length_ang": 2.301, "bond_order": 0.22, "charge": -0.77, "hydrogen_bonds_accepted": 0, "angle_from_the_leaving_atom": 83}, {"atoms": "Mo6–Cl10", "group": "Cl", "length_ang": 2.434, "bond_order": 0.56, "charge": -0.54, "hydrogen_bonds_accepted": 0, "angle_from_the_leaving_atom": 155}, {"atoms": "Mo6–O11", "group": "OH₂", "length_ang": 2.333, "bond_order": 0.2, "charge": -0.76, "hydrogen_bonds_accepted": 0, "angle_from_the_leaving_atom": 79}]}, {"point": "saddle 2", "what": "Between the two ends of its descents, Mo6–O5 breaks.", "unstable_mode_per_cm": "18i", "that_mode_mostly_changes": ["O5–Mo6"], "free_energy_at_25_C_kJ_per_mol": {"ωB97M-V": 34.4, "PBE0-D3(BJ)": 14.7, "r²SCAN-D4": 7.7, "LC-ωPBE-D3(BJ)": 35.2, "ωB97M-V in C-PCM": 12.1}, "energy_without_thermal_terms_by_ωB97M-V_kJ_per_mol": -50.7, "centre": "Mo6", "centre's_charge": 1.75, "centre's_neighbours": [{"atoms": "Mo6–O5", "group": "O(Mo), which leaves", "length_ang": 3.107, "bond_order": 0.04, "charge": -0.74, "hydrogen_bonds_accepted": 0}, {"atoms": "Mo6–O7", "group": "O", "length_ang": 1.743, "bond_order": 1.42, "charge": -0.74, "hydrogen_bonds_accepted": 1, "angle_from_the_leaving_atom": 72}, {"atoms": "Mo6–O8", "group": "O", "length_ang": 1.718, "bond_order": 1.61, "charge": -0.69, "hydrogen_bonds_accepted": 0, "angle_from_the_leaving_atom": 178}, {"atoms": "Mo6–O9", "group": "O", "length_ang": 1.73, "bond_order": 1.51, "charge": -0.71, "hydrogen_bonds_accepted": 1, "angle_from_the_leaving_atom": 74}, {"atoms": "Mo6–Cl10", "group": "Cl", "length_ang": 2.325, "bond_order": 0.68, "charge": -0.46, "hydrogen_bonds_accepted": 0, "angle_from_the_leaving_atom": 73}]}, {"point": "the products' complex", "molecules": "MoH₅O₅Cl + MoHO₄⁻ + H₂O", "free_energy_at_25_C_kJ_per_mol": {"ωB97M-V": 13.2, "PBE0-D3(BJ)": 13.3, "r²SCAN-D4": -1.3, "LC-ωPBE-D3(BJ)": 17.2, "ωB97M-V in C-PCM": -13.9}, "energy_without_thermal_terms_by_ωB97M-V_kJ_per_mol": -81.6, "centre": "Mo6", "centre's_charge": 1.78, "centre's_neighbours": [{"atoms": "Mo6–O5", "group": "OH(Mo), which leaves", "length_ang": 4.231, "bond_order": 0, "charge": -0.84, "hydrogen_bonds_accepted": 0}, {"atoms": "Mo6–O7", "group": "O", "length_ang": 1.701, "bond_order": 1.76, "charge": -0.58, "hydrogen_bonds_accepted": 0}, {"atoms": "Mo6–O8", "group": "O", "length_ang": 1.699, "bond_order": 1.77, "charge": -0.58, "hydrogen_bonds_accepted": 0}, {"atoms": "Mo6–O9", "group": "OH", "length_ang": 1.891, "bond_order": 0.8, "charge": -0.77, "hydrogen_bonds_accepted": 1}, {"atoms": "Mo6–Cl10", "group": "Cl", "length_ang": 2.444, "bond_order": 0.54, "charge": -0.55, "hydrogen_bonds_accepted": 0}, {"atoms": "Mo6–O12", "group": "OH₂", "length_ang": 2.342, "bond_order": 0.2, "charge": -0.75, "hydrogen_bonds_accepted": 0}, {"atoms": "Mo6–O13", "group": "OH₂", "length_ang": 2.35, "bond_order": 0.19, "charge": -0.75, "hydrogen_bonds_accepted": 0}]}], "barrier": {"at_25_C_kJ_per_mol": {"ωB97M-V": 41.8, "PBE0-D3(BJ)": 24.8, "r²SCAN-D4": 29.3, "LC-ωPBE-D3(BJ)": 40.1, "ωB97M-V in C-PCM": 55.3}, "range_over_the_methods_kJ_per_mol": 30.5, "that_range_as_percent_of_ωB97M-V's_barrier": 73, "by_ωB97M-V_it_runs": "from intermediate 1 to saddle 2", "its_parts_by_ωB97M-V_kJ_per_mol": {"energy_in_a_vacuum": 43.8, "the_continuum": 5.9, "zero_point_energy": -7.5, "thermal_enthalpy": -2.2, "minus_T_times_entropy": 1.8}, "the_same_rise_by_the_structures'_B3LYP-D4_kJ_per_mol": 31.0}, "rates": [{"celsius": 25, "barrier_by_ωB97M-V_kJ_per_mol": 41.8, "log10_of_the_rate_per_second_with_1_mol_per_L_of_etchant": {"ωB97M-V": 5.5, "PBE0-D3(BJ)": 8.4, "r²SCAN-D4": 7.7, "LC-ωPBE-D3(BJ)": 5.8, "ωB97M-V in C-PCM": 3.1}}, {"celsius": 80, "barrier_by_ωB97M-V_kJ_per_mol": 48.2, "log10_of_the_rate_per_second_with_1_mol_per_L_of_etchant": {"ωB97M-V": 5.7, "PBE0-D3(BJ)": 7.7, "r²SCAN-D4": 8.5, "LC-ωPBE-D3(BJ)": 5.6, "ωB97M-V in C-PCM": 4.6}}], "another_path": {"mechanism": "binding first: the metal takes a new group, beside its waters or in place of one, and the bond breaks afterwards", "points": ["the reactants' complex", "saddle 1", "intermediate 1", {"point": "saddle 3", "what": "Between the two ends of its descents, H19 moves from O12 to O5.", "unstable_mode_per_cm": "366i", "that_mode_mostly_changes": ["O5–H19", "O12–H19"], "free_energy_at_25_C_kJ_per_mol": {"ωB97M-V": 32.0, "PBE0-D3(BJ)": 27.0, "r²SCAN-D4": 11.2, "LC-ωPBE-D3(BJ)": 31.1, "ωB97M-V in C-PCM": 4.0}, "energy_without_thermal_terms_by_ωB97M-V_kJ_per_mol": -49.0, "centre": "Mo6", "centre's_charge": 1.78, "centre's_neighbours": [{"atoms": "Mo6–O5", "group": "O(Mo), which leaves", "length_ang": 2.215, "bond_order": 0.28, "charge": -0.88, "hydrogen_bonds_accepted": 1}, {"atoms": "Mo6–O7", "group": "O", "length_ang": 1.7, "bond_order": 1.77, "charge": -0.58, "hydrogen_bonds_accepted": 0, "angle_from_the_leaving_atom": 90}, {"atoms": "Mo6–O8", "group": "O", "length_ang": 1.706, "bond_order": 1.75, "charge": -0.59, "hydrogen_bonds_accepted": 0, "angle_from_the_leaving_atom": 164}, {"atoms": "Mo6–O9", "group": "OH", "length_ang": 1.915, "bond_order": 0.76, "charge": -0.8, "hydrogen_bonds_accepted": 0, "angle_from_the_leaving_atom": 83}, {"atoms": "Mo6–Cl10", "group": "Cl", "length_ang": 2.456, "bond_order": 0.53, "charge": -0.56, "hydrogen_bonds_accepted": 0, "angle_from_the_leaving_atom": 80}, {"atoms": "Mo6–O13", "group": "OH₂", "length_ang": 2.37, "bond_order": 0.18, "charge": -0.76, "hydrogen_bonds_accepted": 0, "angle_from_the_leaving_atom": 81}], "other_changing_bonds": [{"atoms": "O5–H19", "length_ang": 1.296, "bond_order": 0.33}, {"atoms": "O12–H19", "length_ang": 1.133, "bond_order": 0.49}]}, {"point": "intermediate 2", "what": "an intermediate with the bond whole, and a new group other than water on the metal", "molecules": "Mo₂H₄O₈Cl⁻ + 2 H₂O", "free_energy_at_25_C_kJ_per_mol": {"ωB97M-V": 20.3, "PBE0-D3(BJ)": 21.6, "r²SCAN-D4": 10.2, "LC-ωPBE-D3(BJ)": 22.2, "ωB97M-V in C-PCM": -6.0}, "energy_without_thermal_terms_by_ωB97M-V_kJ_per_mol": -67.8, "centre": "Mo6", "centre's_charge": 1.78, "centre's_neighbours": [{"atoms": "Mo6–O5", "group": "OH(Mo), which leaves", "length_ang": 2.299, "bond_order": 0.21, "charge": -0.84, "hydrogen_bonds_accepted": 0}, {"atoms": "Mo6–O7", "group": "O", "length_ang": 1.7, "bond_order": 1.77, "charge": -0.57, "hydrogen_bonds_accepted": 0, "angle_from_the_leaving_atom": 167}, {"atoms": "Mo6–O8", "group": "O", "length_ang": 1.698, "bond_order": 1.77, "charge": -0.57, "hydrogen_bonds_accepted": 0, "angle_from_the_leaving_atom": 88}, {"atoms": "Mo6–O9", "group": "OH", "length_ang": 1.912, "bond_order": 0.77, "charge": -0.79, "hydrogen_bonds_accepted": 0, "angle_from_the_leaving_atom": 82}, {"atoms": "Mo6–Cl10", "group": "Cl", "length_ang": 2.434, "bond_order": 0.55, "charge": -0.54, "hydrogen_bonds_accepted": 0, "angle_from_the_leaving_atom": 79}, {"atoms": "Mo6–O11", "group": "OH₂", "length_ang": 2.353, "bond_order": 0.19, "charge": -0.75, "hydrogen_bonds_accepted": 0, "angle_from_the_leaving_atom": 80}]}, {"point": "saddle 4", "what": "Between the two ends of its descents, Mo6–O5 breaks and H15 moves from O9 to O11.", "unstable_mode_per_cm": "683i", "that_mode_mostly_changes": ["O11–H15", "O9–H15"], "free_energy_at_25_C_kJ_per_mol": {"ωB97M-V": 41.7, "PBE0-D3(BJ)": 26.9, "r²SCAN-D4": 15.4, "LC-ωPBE-D3(BJ)": 42.9, "ωB97M-V in C-PCM": 18.2}, "energy_without_thermal_terms_by_ωB97M-V_kJ_per_mol": -38.6, "centre": "Mo6", "centre's_charge": 1.76, "centre's_neighbours": [{"atoms": "Mo6–O5", "group": "OH(Mo), which leaves", "length_ang": 2.509, "bond_order": 0.13, "charge": -0.84, "hydrogen_bonds_accepted": 0}, {"atoms": "Mo6–O7", "group": "O", "length_ang": 1.71, "bond_order": 1.7, "charge": -0.63, "hydrogen_bonds_accepted": 0, "angle_from_the_leaving_atom": 173}, {"atoms": "Mo6–O8", "group": "O", "length_ang": 1.71, "bond_order": 1.64, "charge": -0.65, "hydrogen_bonds_accepted": 0, "angle_from_the_leaving_atom": 80}, {"atoms": "Mo6–O9", "group": "OH", "length_ang": 1.798, "bond_order": 1.14, "charge": -0.75, "hydrogen_bonds_accepted": 0, "angle_from_the_leaving_atom": 80}, {"atoms": "Mo6–Cl10", "group": "Cl", "length_ang": 2.353, "bond_order": 0.65, "charge": -0.48, "hydrogen_bonds_accepted": 0, "angle_from_the_leaving_atom": 76}], "other_changing_bonds": [{"atoms": "O9–H15", "length_ang": 1.178, "bond_order": 0.45}, {"atoms": "O11–H15", "length_ang": 1.234, "bond_order": 0.38}]}, "the products' complex"], "barrier_at_25_C_kJ_per_mol": {"ωB97M-V": 49.2, "PBE0-D3(BJ)": 36.5, "r²SCAN-D4": 37.0, "LC-ωPBE-D3(BJ)": 47.9, "ωB97M-V in C-PCM": 61.5}}, "net_reaction": {"about": "That bond's reaction with the neutral reagent, between separate molecules in the continuum with no explicit water, each at 1 mol/L but for water, which is pure. Against eight measured equilibria, ωB97M-V's net reactions are 28 kJ/mol (109%) too favourable for the four in which HF replaces a borate's OH, and 6 (47%) off on average for the rest.", "smiles": "Cl + [O]=[Mo](=[O])([OH])[O][Mo](=[O])(=[O])[OH] >> [O]=[Mo](=[O])([OH])[Cl] + [O]=[Mo](=[O])([OH])[OH]", "free_energy_at_25_C_kJ_per_mol": {"ωB97M-V": -11.8, "PBE0-D3(BJ)": -12.9, "r²SCAN-D4": -12.8, "LC-ωPBE-D3(BJ)": -4.0, "CCSD(T)": -7.6, "ωB97M-V in C-PCM": -15.2}, "energy_without_thermal_terms_by_ωB97M-V_kJ_per_mol": -9.3}, "starts_in_the_search": 10026, "doubts": ["Some of these results are doubtful; see the notes after them."], "series": ["MO₂(OH)–OMO₂OH, in which what changes is the element M", "MoO₂(OH)–OMoO₂OH with each etchant"], "structures_ang": {"the separate cluster": ["O 0.013 0.832 -2.370", "Mo 0.244 -0.690 -1.662", "O 1.974 -1.318 -1.981", "O -0.847 -1.778 -2.377", "O -0.124 -0.597 0.179", "Mo -0.273 0.577 1.640", "O 0.750 1.913 1.423", "O 0.221 -0.248 3.037", "O -2.016 1.222 1.820", "H 2.702 -0.685 -2.125", "H -2.645 0.774 2.417"], "the reactants' complex": ["O -1.727 -0.506 -2.040", "Mo -1.721 -0.772 -0.357", "O -3.353 -0.965 0.087", "O -1.154 -2.597 -0.256", "O -1.474 1.124 0.178", "Mo 0.053 2.133 0.389", "O -0.487 3.672 0.883", "O 0.882 2.378 -1.099", "O 1.173 1.604 1.791", "Cl 1.956 -1.337 2.230", "O 0.582 -0.422 -0.341", "O 1.771 0.205 -2.626", "O -1.164 -0.970 1.946", "H -0.212 -1.167 2.120", "H 1.525 0.676 1.897", "H 1.150 -0.882 0.323", "H -1.342 -0.151 2.436", "H 1.215 0.033 -3.402", "H 1.535 1.112 -2.340", "H 1.062 -0.370 -1.214", "H -0.271 -2.800 -0.605"], "saddle 1": ["O 0.127 -2.660 -1.857", "Mo 0.409 -1.995 -0.312", "O -0.425 -3.014 0.776", "O 2.225 -2.615 -0.105", "O -0.803 -0.501 -0.319", "Mo -1.824 0.803 0.557", "O -1.913 2.715 0.669", "O -1.467 0.387 2.181", "O -3.455 0.366 0.340", "Cl 1.134 2.161 0.599", "O 1.636 -0.215 -1.308", "O -1.709 1.501 -1.746", "O 1.158 -0.805 1.637", "H 2.639 -2.388 0.744", "H -1.533 2.447 -1.878", "H 2.592 -0.384 -1.310", "H 1.518 0.635 -0.817", "H -1.013 1.031 -2.233", "H -1.027 3.118 0.757", "H 1.351 0.134 1.403", "H 0.382 -0.722 2.221"], "intermediate 1": ["O 0.062 1.255 -2.476", "Mo 0.955 -0.219 -2.190", "O 2.584 0.174 -1.702", "O 1.010 -1.141 -3.655", "O 0.107 -1.224 -0.846", "Mo -0.345 -1.723 0.927", "O -1.038 -3.250 0.628", "O 1.179 -2.065 1.597", "O 0.092 0.496 1.350", "Cl -1.497 -1.469 3.057", "O -2.332 -0.725 0.221", "O -1.595 1.782 -0.384", "O 2.665 1.102 0.889", "H -2.100 2.608 -0.398", "H 1.048 0.731 1.187", "H -2.219 0.225 -0.047", "H -0.448 1.125 0.819", "H -1.063 1.747 -1.215", "H 2.750 0.785 -0.041", "H -3.052 -0.734 0.872", "H 3.238 0.517 1.408"], "saddle 2": ["O 2.580 -0.728 0.757", "Mo 2.093 0.745 -0.046", "O 1.364 1.802 1.134", "O 3.572 1.582 -0.913", "O 0.924 0.375 -1.258", "Mo -1.944 -0.002 -2.390", "O -1.604 -1.361 -1.352", "O -3.510 -0.235 -3.058", "O -1.978 1.465 -1.475", "Cl -0.523 0.134 -4.225", "O -1.445 -1.060 1.240", "O 0.708 -2.018 2.219", "O -1.352 1.469 1.231", "H -0.388 1.684 1.259", "H 4.322 1.874 -0.368", "H -1.476 -1.258 0.251", "H -1.396 -0.016 1.304", "H 0.778 -2.975 2.077", "H -0.574 -1.461 1.623", "H -1.603 1.601 0.288", "H 1.453 -1.615 1.701"], "the products' complex": ["O 2.069 2.370 0.419", "Mo 0.435 2.595 -0.144", "O 0.136 1.490 -1.483", "O 0.200 4.234 -0.633", "O -0.787 2.173 1.235", "Mo -0.988 -1.938 0.253", "O -2.503 -2.273 0.950", "O 0.026 -3.211 0.741", "O -0.378 -0.513 1.338", "Cl -1.512 -2.935 -1.915", "O 2.188 -0.084 1.727", "O 0.759 -1.109 -1.067", "O -2.027 -0.128 -0.827", "H -0.804 1.192 1.399", "H 0.618 -0.410 1.480", "H 2.281 0.777 1.255", "H -1.381 0.540 -1.158", "H 0.655 -0.142 -1.273", "H -2.577 -0.367 -1.590", "H 2.728 -0.709 1.219", "H 0.860 -1.552 -1.924"], "saddle 3": ["O -1.061 -2.205 -1.477", "Mo 0.160 -1.845 -0.279", "O -0.347 -2.428 1.295", "O 1.651 -2.613 -0.732", "O 0.366 0.008 -0.156", "Mo 1.288 1.256 1.425", "O 2.085 2.169 0.232", "O 1.621 2.073 2.884", "O 2.460 -0.250 1.582", "Cl -0.901 2.350 1.224", "O -1.834 -0.355 -3.304", "O -0.414 1.351 -2.024", "O -0.012 -0.179 2.791", "H -0.212 -1.048 2.360", "H 2.489 -0.700 2.444", "H -0.955 2.075 -1.663", "H -0.869 0.190 3.056", "H -1.642 -1.114 -2.696", "H -0.047 0.730 -1.151", "H -2.791 -0.207 -3.240", "H -1.036 0.742 -2.572"], "intermediate 2": ["O 2.388 -1.484 0.458", "Mo 1.166 -0.609 1.327", "O 0.188 -1.702 2.269", "O 1.921 0.534 2.385", "O -0.014 0.290 0.104", "Mo -2.164 1.058 0.375", "O -3.830 1.247 0.660", "O -1.718 2.426 -0.526", "O -1.510 1.461 2.126", "Cl -2.453 -0.401 -1.551", "O -2.356 -1.038 1.428", "O 0.909 0.788 -2.246", "O 3.060 -0.870 -2.170", "H 2.938 -1.115 -1.225", "H -0.597 1.787 2.204", "H -2.669 -1.754 0.853", "H 3.913 -0.411 -2.204", "H 1.709 0.204 -2.324", "H 0.341 0.484 -0.838", "H -1.510 -1.365 1.818", "H 0.288 0.471 -2.920"], "saddle 4": ["O -1.659 2.273 -0.550", "Mo -1.242 0.793 -1.365", "O 0.217 1.050 -2.293", "O -2.538 0.322 -2.404", "O -0.885 -0.565 -0.058", "Mo -0.238 -2.914 -0.655", "O 0.113 -4.573 -0.877", "O -1.026 -2.444 -2.097", "O 1.391 -2.179 -0.469", "Cl -1.617 -3.177 1.234", "O 2.167 0.100 -0.589", "O 0.824 0.611 1.678", "O -0.258 3.080 1.681", "H 0.467 1.530 1.812", "H 1.775 -1.070 -0.572", "H 1.809 0.429 0.282", "H -0.807 2.885 0.884", "H 1.128 0.295 2.542", "H -0.328 -0.242 0.702", "H 1.604 0.540 -1.275", "H -0.897 3.254 2.390"]}, "notes_on_the_results": {"doubts": ["For saddle 2: the surface is so flat that the vibrations don't confirm it as a saddle."]}, "run_times": ["search by a learned potential (OrbMol-v2) plus a model of solvation, 6 runs (10 to 21 atoms): 103 to 1,548 s each on 16 vCPUs (AMD EPYC, Intel Xeon).", "convergence of saddles, with the descents to their ends, by B3LYP-D4 in C-PCM water, in PySCF, 9 runs (21 atoms): 538 to 1,713 s each on 8 vCPUs (AMD EPYC, Intel Xeon).", "relaxation of the lowest candidates by B3LYP-D4 in C-PCM water, in PySCF, 11 runs (11 to 21 atoms): 57 to 1,037 s each on 8 vCPUs (AMD EPYC, Intel Xeon).", "vibrations by B3LYP-D4 in C-PCM water, in PySCF, 13 runs (11 to 21 atoms): 165 to 1,976 s each on 16 vCPUs (AMD EPYC, Intel Xeon).", "def2-TZVPD single points in PySCF, in four functionals in SMD water, and in ωB97M-V also in C-PCM and a vacuum, 16 runs (21 atoms): 601 to 1,363 s each on 8 vCPUs (AMD EPYC, Intel Xeon).", "relaxation of the lowest candidates by B3LYP-D4 in C-PCM water, in PySCF, 4 runs (2 to 10 atoms): 16 to 100 s each on 4 vCPUs (AMD EPYC).", "vibrations by B3LYP-D4 in C-PCM water, in PySCF, 4 runs (2 to 10 atoms): 7 to 132 s each on 4 vCPUs (AMD EPYC).", "search by a learned potential (OrbMol-v2) plus a model of solvation, 3 runs (2 to 7 atoms): 9 to 157 s each on 4 vCPUs (AMD EPYC, Intel Xeon).", "def2-TZVPD single points in PySCF, in four functionals in SMD water, and in ωB97M-V also in C-PCM and a vacuum, 5 runs (2 to 11 atoms): 9 to 608 s each on 4 vCPUs (AMD EPYC, Intel Xeon)."]}